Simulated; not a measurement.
{"formula": "SrPtSn4", "space_group": "Cmcm", "property": "Bader charges", "method": {"name": "r²SCAN, with Bader's analysis of the density", "program": "our DFT code", "known_error": "In our tests on over 100 crystals, our DFT code's and VASP's mean charges of an element differed by 0.01 e in the median, and by about 0.3 e at most, in perchlorates, where our DFT code's match a calculation with all the electrons."}, "notes": ["Sites are numbered by element in the order of the structure's list, and are given only where an element's atoms differ by 0.05 e or more.", "A Bader charge is not an oxidation state: in a salt it's usually smaller, and in an alloy it also counts how the atoms share the space.", "Our own script averages the atoms' charges, and gives any maximum of the density on a bond between two like atoms of a non-metal or metalloid to those atoms.", "Electrons between the atoms, as in an electride, count as an atom's unless the density has a maximum there.", "The values leave out spin–orbit coupling.", "The remaining notes are on the crystal's structure and ground state.", "r²SCAN puts grey tin, the reference for Sn, about 0.1 eV per atom too far below white tin, the metal (against the real difference in Mehl et al., arXiv:2010.07168). So a metal's formation energy can be about 0.1 eV too high for each Sn atom, as our fit to measured intermetallics also finds, with a wide scatter. That changes its energy above the hull only where elemental Sn is a competing phase."], "structure": {"cell": {"a": 4.532, "b": 18.511, "c": 7.403}, "sites": [["Sr", "4c", 0, 0.3802, 0.25], ["Pt", "4c", 0, 0.7094, 0.25], ["Sn", "4a", 0, 0, 0], ["Sn", "4c", 0, 0.5639, 0.25], ["Sn", "8f", 0, 0.1889, 0.0358]], "relaxed_in": "r²SCAN", "starting_structure": "a calculated one from the Alexandria database"}, "values": {"mean_charges_e": {"Sr": 1.37, "Pt": -1.33, "Sn": -0.01}, "charges_of_unlike_sites_e": {"Sn1": -0.38, "Sn2": 0.02, "Sn3": 0.16}, "mean_basin_volumes_Å3": {"Sr": 20.1, "Pt": 25.6, "Sn": 27.4}}, "ground_state": {"method": "r²SCAN", "program": "our DFT code", "energy_above_hull_meV_per_atom": 73, "magnetic_order": "none"}, "run_times": {"this_property": ["Our DFT code, r²SCAN single point with Bader charges (12 atoms, 360 k-points): 20 s on 16 vCPUs (AMD EPYC)."]}}